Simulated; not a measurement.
{"formula": "Pd21Ge8", "space_group": "I4_1/a", "property": "surface energy and work function", "of": {"face": "(1 0 1)", "termination": "Pd, with Pd3Ge at 0.44 Å beneath it as cut"}, "method": {"name": "r²SCAN on a slab", "program": "dft", "known_error": "In our r²SCAN tests, work functions were 0.2 eV too low on average and up to 0.7 (37 faces of 16 crystals), and five elements' mean surface energies within 21% of measurement; compounds' are untested."}, "notes": ["The surface stress is rough: in our test on one face of a metal, it went from 0.8 to 1.9 N/m with the mesh and the thickness.", "The cut breaks 29.4 Pd–Pd (2.71 to 3.15 Å) and 22.1 Pd–Ge (2.52 to 2.95 Å) bonds per nm², for the two new faces together.", "The slab is bare and stoichiometric. A learned potential (PET-OMat) chose its cut and starting positions, from which r²SCAN relaxed it. A reconstruction may have been missed, and no other thickness was tried."], "values": {"surface_energy_J_per_m2": 1.45, "work_function_eV": 4.64, "tensile_surface_stress_averaged_over_directions_N_per_m": 1.3, "outer_atoms_move_out_from_slab_middle_A": {"Pd": -0.35}}, "structure": {"origin_choice": 2, "cell": {"a": 13.143, "c": 10.067}, "sites": [["Pd", "4a", 0, 0.25, 0.125], ["Pd", "16f", 0.0143, 0.03, 0.1359], ["Pd", "16f", 0.0533, 0.3394, 0.7281], ["Pd", "16f", 0.0821, 0.3575, 0.3462], ["Pd", "16f", 0.0911, 0.0032, 0.4274], ["Pd", "16f", 0.2023, 0.4724, 0.1384], ["Ge", "16f", 0.0958, 0.3737, 0.9713], ["Ge", "16f", 0.0968, 0.0468, 0.677]], "relaxed_in": "r²SCAN", "starting_structure": "a calculated one from the Materials Project", "slab": {"atoms": 116, "thickness_A": 16.0, "surface_cell": {"a": 10.57, "b": 10.57, "gamma": 76.9}}}, "ground_state": {"method": "r²SCAN", "program": "dft", "energy_above_hull_meV_per_atom": 0, "magnetic_order": "none"}, "notes_on_the_results": {"notes": ["Another cut of this face gives 1.41 J/m²."]}, "run_times": {"this_property": ["The learned potential PET-OMat, first guess at the structure, which DFT may not use (58 atoms): 12 s on 4 vCPUs (AMD EPYC).", "The learned potential PET-OMat, screening and relaxations of candidate slabs, 6 runs: from 10 s (at most 112 atoms) to 6.3 min (at most 118 atoms, 1 face) on 16 vCPUs, summing to 12 min.", "r²SCAN relaxation in a fixed cell, 2 runs (116 atoms, 16 k-points, cell with vacuum, 5 steps): 12 to 13 s each on one H100 GPU.", "r²SCAN relaxation in a fixed cell, 6 runs (116 atoms, cell with vacuum): from 4.8 min (12 k-points, 5 steps) to 12 min (16 k-points, 6 steps) on 16 vCPUs, summing to 45 min.", "r²SCAN single point, 2 runs: 11 s (58 atoms, 300 k-points) and 11 s (116 atoms, 36 k-points, cell with vacuum) on one H100 GPU.", "r²SCAN single point, 9 runs: from 4.4 min (116 atoms, 30 k-points, cell with vacuum) to 26 min (116 atoms, 36 k-points, cell with vacuum) on 16 vCPUs, summing to 98 min.", "Together these used 41 vCPU-hours and 47 s of an H100.", "These runs were for 8 cuts of its faces together."]}}